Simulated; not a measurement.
{"formula": "MnAu7In2Sb2", "space_group": "I4/mmm", "property": "altermagnetism and spin splitting", "method": {"name": "r²SCAN", "program": "dft", "known_error": "Its classing of a given order agreed with a second analysis for all 137 antiferromagnets in our tests, so it is as sure as the calculated order and structure."}, "notes": ["In the calculated order, spins are opposed in half of the Mn–Mn pairs at 4.02 Å and in all at 5.69 Å. The real crystal's pattern can be another.", "The values leave out spin–orbit coupling.", "The remaining notes are on the crystal's structure and ground state.", "r²SCAN can give a metal moments that are too large, or that the real one lacks, and can choose the wrong order."], "caution": "The crystal's structure or ground state is in some doubt; see the notes after the results.", "values": {"is_altermagnet": false, "largest_spin_moment_within_a_sphere_μB": 4.37}, "structure": {"cell": {"a": 4.022, "c": 33.019}, "sites": [["Mn", "2a", 0, 0, 0], ["Au", "2b", 0, 0, 0.5], ["Au", "4e", 0, 0, 0.2952], ["Au", "8g", 0, 0.5, 0.0637], ["In", "4e", 0, 0, 0.3763], ["Sb", "4e", 0, 0, 0.212]], "relaxed_in": "r²SCAN", "starting_structure": "a calculated one from the Alexandria database"}, "ground_state": {"method": "r²SCAN", "program": "dft", "energy_above_hull_meV_per_atom": 82, "magnetic_order": "antiferromagnetic"}, "notes_on_the_results": {"notes": ["It isn't an altermagnet, since a translation takes one spin's atoms to the other's, which makes the two spins' bands the same at every k-point. None of the orders that were searched is one.", "The remaining notes are on the crystal's structure and ground state.", "In its magnetic order, a distortion strains the crystal by up to 0.4%, which is averaged out in the structure that is given."]}}